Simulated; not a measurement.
{"formula": "YbGa2Se4", "space_group": "Cccm", "property": "optical response and colour of a metal", "method": {"name": "r²SCAN+rVV10", "program": "dft", "known_error": "In our tests on 21 metals, its reflectance near 633 nm missed the measured one by 4 percentage points in the median, but by 19 to 28 in copper, TiN and AuAl₂, and in an earlier test by 38 in VN."}, "notes": ["The spectrum is that of independent particles, without local fields or spin–orbit coupling. The free electrons' damping isn't calculated, but taken as 0.1 eV. The transitions between bands are smeared by 0.1 eV, and their lifetimes, which would smooth peaks and dips, are left out.", "A reflectance is a flat surface's at normal incidence, and the colour is that of its mirror reflection in daylight. They and ε are means over polarisations. The film is free-standing and has that mean ε, and the sunlight is AM1.5G. The sphere is far smaller than the wavelength, and a value for a range is a mean over photon energy.", "Correlation, which makes the electrons of a narrow f band heavier, is left out, so the real plasma energies are probably lower. r²SCAN+rVV10 misplaces the f levels of Yb, so the transitions from or to them are unreliable.", "The remaining notes are on the crystal's structure and ground state.", "r²SCAN binds trivalent Yb too weakly, by about 0.6 eV for each Yb atom beyond its usual error, and divalent YbCl₂ by 0.4, in our tests against measurement."], "caution": "Some of these results are doubtful; see the notes after them.", "values": {"unscreened_plasma_energy_of_free_electrons_eV": null, "polarisation_of_plasmon_and_onset": "none, as they are those of the mean ε", "lowest_plasmon_eV": null, "interband_onset_eV": null, "reflectance_percent": {"450 nm": 26, "550 nm": 24, "633 nm": 23, "650 nm": 23}, "permittivity_at_633_nm": {"ε1": 7.9, "ε2": 0.96}, "interband_ε2": {"0.5 eV": 6.2, "0.75 eV": 3.8, "1 eV": 2.1, "1.25 eV": 1.6, "1.5 eV": 1.1, "2 eV": 0.93, "3 eV": 1.1, "5 eV": 8.1}, "colour_CIELAB": {"L*": 56, "a*": 0, "b*": -4, "C*": 4}, "sunlight_absorbed_by_an_opaque_piece_percent": 77, "daylight_through_a_10_nm_film_percent": 78, "width_of_hyperbolic_range_eV": 0.0, "absorption_of_a_small_sphere_in_water_um2_per_um3": {"400 to 700 nm": 1.6, "700 to 1350 nm": 1.8}, "mean_interband_ε2_from_800_to_2500_nm": 2.8}, "structure": {"cell": {"a": 6.275, "b": 10.412, "c": 10.464}, "sites": [["Yb", "4a", 0, 0, 0.25], ["Ga", "8l", 0.0019, 0.2651, 0], ["Se", "8k", 0.25, 0.25, 0.1769], ["Se", "8l", 0.228, 0.9259, 0]], "relaxed_in": "r²SCAN+rVV10", "starting_structure": "a calculated one from the Materials Project"}, "ground_state": {"method": "r²SCAN+rVV10", "program": "dft", "energy_above_hull_meV_per_atom": 21, "magnetic_order": "none"}, "notes_on_the_results": {"notes": ["In this method it is a semimetal, whose few free carriers depend on how the Fermi level is smeared. Their plasma energy comes out about 0.4 eV, which is too rough to count as a value, and the plasmon gets none either.", "Up to 8 eV, the mean ε₂ of the transitions between bands has local peaks of 6.4 at 0.5 eV, 9.4 at 4.3 eV and 12 at 5.9 eV. It is already over 1 at 0.3 eV, the lowest energy that is looked at, so no onset is given. But it falls under 1 higher up. Counting only energies below 5 eV, it stays there longest from 1.56 eV, and that stretch ends at 2.26 eV.", "At 633 nm, depending on the polarisation, it reflects 24% along a, 22% along b and 22% along c, a contrast of 2 points.", "Between 0.5 and 5 eV, a small sphere of it in water absorbs with its most prominent peak at 0.88 eV, where its cross-section for each volume is 2.8 μm² per μm³ and ε is 6.2 + 4.7i for the polarisation that absorbs most. By 5 eV that cross-section has risen further, to 26. The sphere's plasmon needs ε₁ near −3.5 and a small ε₂.", "From 5.84 eV to 6.78 eV, ε₁ is negative for one polarisation and positive for another. But to count as hyperbolic it has to be larger in size than ε₂ in both, and no such range is 0.05 eV wide. Within that stretch it comes nearest at 6.35 eV, where ε is −2.0 + 11i along a, 2.0 + 11i along b and 1.5 + 10i along c.", "The remaining notes are on the crystal's structure and ground state.", "r²SCAN puts ytterbium's filled 4f states too high, which often closes a gap. In that functional the crystal's electrons nearly fill whole bands, so the real one may well be a semiconductor.", "Spin–orbit coupling takes the ground state's density of states at the Fermi level from 0.20 to 0.00 per eV per atom."]}, "run_times": {"this_property": ["r²SCAN+rVV10 single point with independent-particle optics (14 atoms, 180 k-points, 105 empty bands): 28 min on 16 vCPUs (AMD EPYC)."]}}